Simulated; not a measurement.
{"formula": "Rh3Zn2Si", "space_group": "Cmmm", "property": "plasma frequency and Fermi velocity", "method": {"name": "r²SCAN", "program": "The DFT code and BoltzTraP2 26.3.1", "known_error": "In our tests on 28 metals, its plasma frequencies missed the measured ones by 13% in the median and were mostly too high, most of all in the magnets Fe and FeSn, at 1.7 and 2.6 times the measured."}, "notes": ["BoltzTraP2 interpolated the bands from 228 irreducible k-points. The sums over the Fermi surface are at 300 K, without spin–orbit coupling. The plasma frequency is Drude's, unscreened. All electrons are taken to have one mean free path λ, which isn't calculated. Correlations that make electrons heavier are left out."], "structure": {"cell": {"a": 4.163, "b": 12.488, "c": 5.984}, "sites": [["Rh", "4k", 0, 0, 0.259], ["Rh", "8n", 0, 0.3284, 0.2668], ["Zn", "2b", 0.5, 0, 0], ["Zn", "2c", 0.5, 0, 0.5], ["Zn", "4i", 0, 0.1662, 0], ["Si", "4j", 0, 0.1614, 0.5]], "relaxed_in": "r²SCAN", "starting_structure": "a calculated one from the Alexandria database"}, "values": {"plasma_frequency_eV": 4.94, "rms_fermi_velocity_1e5_m_per_s": 7.37, "resistivity_times_mean_free_path_1e-16_ohm_m2": 16.7, "lowest_plasma_frequency_eV": 4.76, "highest_plasma_frequency_eV": 5.1, "resistivity_times_mean_free_path_along_best_axis_1e-16_ohm_m2": 15.8, "resistivity_times_mean_free_path_along_worst_axis_1e-16_ohm_m2": 18.5}, "ground_state": {"method": "r²SCAN", "program": "dft", "energy_above_hull_meV_per_atom": 0, "magnetic_order": "none"}, "notes_on_the_results": {"notes": ["The plasma frequency is 5.10 eV along c, 4.96 along a and 4.76 along b, with a root mean square of 4.94. On their own k-mesh, these sums have 0.22 states per eV and atom at the Fermi level.", "The resistivity times λ is 15.8 × 10⁻¹⁶ Ω m² along c, 16.1 along a and 18.5 along b, with a harmonic mean of 16.7."]}, "run_times": {"this_property": ["r²SCAN single point with band energies, 3 runs (12 atoms, 320 k-points): from 9 s (bands at 99 k-points) to 20 s (bands at 320 k-points) on 16 vCPUs (AMD EPYC), summing to 41 s.", "BoltzTraP2, band interpolation and Boltzmann transport, 2 runs (12 atoms, 6 bands): 12 s (99 irreducible k-points) and 13 s (228 irreducible k-points) on 4 vCPUs (AMD EPYC).", "Together these used 13 vCPU-minutes."]}}